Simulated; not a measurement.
{"formula": "VSF3", "space_group": "P2_1/c", "property": "effective masses", "method": {"name": "r²SCAN+U without spin–orbit coupling or phonons, as the bare bands' conductivity masses, averaged over each edge's carriers at 300 K", "program": "The DFT code and BoltzTraP2 26.3.1"}, "notes": ["A carrier's mass is the harmonic mean over directions.", "The distance to the next band is the least at one k-point, among the states within 0.1 eV of the edge.", "The moments are held in their order, which a real crystal may have lost at 300 K. Another order, even of nearly the same energy, can halve or double a heavy mass.", "Values are capped at 50 mₑ. A heavier mass is only rough, and the interpolation's noise can make it far too light.", "These masses can depend strongly on the U, and with the same U two codes differed by a quarter in one of our tests. Real carriers in such a crystal may hop as small polarons, which are left out.", "Coordinates of k are in the reciprocal axes of the conventional cell.", "The remaining notes are on the crystal's structure and ground state.", "In our tests on five chlorides and bromides, the gap in r²SCAN with a U was up to 1.5 eV too narrow. We have tested no fluoride, whose gap may be several eV too narrow.", "r²SCAN+U can choose the wrong magnetic order, or give one to a crystal that really has none."], "caution": "Some of these results are doubtful; see the notes after them.", "structure": {"cell": {"a": 6.024, "b": 5.173, "c": 9.86, "beta": 105.87}, "sites": [["V", "4e", 0.1365, 0.1208, 0.393], ["S", "4e", 0.4147, 0.077, 0.0576], ["F", "4e", 0.0645, 0.1033, 0.7629], ["F", "4e", 0.1306, 0.6713, 0.0269], ["F", "4e", 0.3846, -0.0065, 0.3477]], "relaxed_in": "r²SCAN+U (U = 1 eV on V)", "starting_structure": "a calculated one from the Open Quantum Materials Database"}, "values": {"electron_mass_mₑ": 12, "electron_masses_by_direction_mₑ": {"along a": 5.6, "along b": 17, "normal to the ab plane": "over 50"}, "electron_density_of_states_mass_mₑ": 14, "effective_density_of_conduction_states_at_300_K_per_cm3": 1.3e+21, "conduction_bottom_at": "near k = (0, 0.43, 0)", "distance_to_the_next_conduction_band_of_its_spin_eV": 0.0, "hole_mass_mₑ": 39, "hole_masses_by_direction_mₑ": {"along b": 23, "at 2° from c": 42, "at 2° from the normal to the bc plane": "over 50"}, "hole_density_of_states_mass_mₑ": 28, "effective_density_of_valence_states_at_300_K_per_cm3": 3.7e+21, "valence_top_at": "zone-boundary point k = (0.5, 0.5, 0)", "distance_to_the_next_valence_band_of_its_spin_eV": 0.0}, "ground_state": {"method": "r²SCAN+U", "program": "dft", "energy_above_hull_meV_per_atom": 275, "magnetic_order": "antiferromagnetic"}, "notes_on_the_results": {"notes": ["Electrons, whose edge lies at a point near k = (0, 0.43, 0): 5.56 mₑ along a, 16.8 along b and 78 normal to the ab plane, with a harmonic mean of 11.9. Their density-of-states mass, with all bands and valleys, is 13.6 mₑ. At the edge's own wavevector, the next band of its spin lies 0.03 eV higher. Among the states within 0.1 eV of the edge, that vertical distance falls to zero.", "The valence band comes within 0.02 eV of its top at a point near k = (0, 0.43, 0) too.", "Holes, whose edge lies at the zone-boundary point k = (0.5, 0.5, 0): 22.6 mₑ along b, 42.4 at 2° from c and 110 at 2° from the normal to the bc plane, with a harmonic mean of 38.8. Their band comes within 0.02 eV of that edge at a point near k = (0, 0.43, 0), where the gap counts as direct. Their density-of-states mass, with all bands and valleys, is 28.0 mₑ. At the edge's own wavevector, the next band of its spin lies 0.02 eV lower. Among the states within 0.1 eV of the edge, that vertical distance falls to zero.", "The gap of these bands, 1.02 eV, is well under HSE06's, 2.09, but HSE06 can overstate the gaps of such compounds, so either may be the nearer.", "A check of the slopes at some points suggests that the interpolation makes the holes about 13% too heavy.", "The remaining notes are on the crystal's structure and ground state.", "The crystal's relaxation moved far from the starting structure."], "on_the_method": {"known_error": "We have no test on magnets or on bands as narrow as its electrons' and holes', whose masses depend strongly on the functional and the U, and whose real carriers often hop as small polarons."}}, "run_times": {"this_property": ["r²SCAN+U single point with band energies, 5 runs (20 atoms, 120 k-points, spin-polarised): from 20 s (bands at 2 k-points) to 2.2 min (bands at 320 k-points) on 16 vCPUs (AMD EPYC), summing to 6.0 min.", "BoltzTraP2, band interpolation and Boltzmann transport (20 atoms, 16 bands, 152 irreducible k-points): 6 s on 4 vCPUs (AMD EPYC).", "Together these used 97 vCPU-minutes."]}}